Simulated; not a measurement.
{"material": "amorphous Sb₄₁Se₅₉", "family": "infrared chalcogenide glasses", "design": {"base": "Sb", "second": "Se", "second_percent": 59, "third": null, "third_percent": 0, "fourth": null, "fourth_percent": 0}, "nominal_atomic_percent": {"Sb": 41.0, "Se": 59.0}, "method": "One cell of this glass, which learned potentials quenched from the melt and DFT then relaxed. One cell's values scatter about the glass's. The melts were cooled under a load, which was chosen to bring six trial glasses near their measured densities. So fast a quench leaves more disorder than a real glass has, and the composition may really crystallise or unmix. VASP then calculated the cells in r²SCAN+rVV10 at one k-point, without spin. A cell counts as relaxed if no force is over 0.15 eV/Å. A learned potential proposes how the ions follow a strain or a field, and directions in which it slides are pinned. That can leave one cell's modulus a fifth too high. The moduli are Voigt's averages, an upper bound. Neighbours are counted within 0.4 Å of the sum of their covalent radii but not across four-membered rings, and their means are over the atoms. The mean bond length averages each kind of bond's median. The formation energy is from the elements' crystals and molecules, whose runs had their own cutoff and k-meshes, with no correction. The electrons' responses are plain r²SCAN's. The spectrum is of independent electrons on a finer mesh, with the empty bands raised by HSE06's shift. Tauc's line is fitted where α is 100,000 to 400,000 per cm. The index is at 1550 nm, from that spectrum alone. The index leaves out the defects' absorption, below the Tauc gap or under 0.25 eV in r²SCAN. A nearly gapless cell's index can be a fifth from the others'.", "check_against_measurements": {"summary": "Against measurements on chalcogenide films and glasses, this method's mean error, and its root-mean-square error in a change, were: density 3% low and 4% (32 cases, and 1 with no value); Young's modulus 14% low and 20% (32 cases); index 7% high and 11% (18 cases); dielectric constant κ 4% high and 24% (8 cases, and 2 with no value); Tauc gap 22% low and 29% (27 cases). Over amorphous materials of all sorts, they were 1% high and 2% for 50 bond lengths, and 1% high and 13% for 53 coordination numbers. Between like materials the Tauc gap did no better than predicting no change. There were too few cases to judge dielectric constant κ. No formation energy or thermal conductivity was compared.", "properties": {"density": {"bar": "met", "least_change_taken_as_resolved": "10%"}, "Young's modulus": {"bar": "missed, with an error in a change of 20%, against a bar of 13% and 44% for predicting no change", "least_change_taken_as_resolved": "22%"}, "refractive index": {"bar": "missed, with an error in a change of 11%, against a bar of 3.5% and 22% for predicting no change", "least_change_taken_as_resolved": "13%"}, "mean bond length": {"bar": "missed, with an error in a change of 2.7% among films, against a bar of 2% and 22% for predicting no change", "least_change_taken_as_resolved": "4%"}, "mean coordination number": {"bar": "missed, with an error in a change of 13% (15% among films), against a bar of 10% and 69% for predicting no change", "least_change_taken_as_resolved": "17%"}}, "failed": {"Tauc gap, between like materials": "an error in a change of 29%, against a bar of 9% and 24% for predicting no change"}}, "atoms_in_the_cell": {"Sb": 42, "Se": 60}, "density_g_per_cm3": 5.166, "youngs_modulus_gpa": 17.932, "mean_coordination": 2.569, "mean_bond_length_angstrom": 2.638, "formation_energy_ev_per_atom": -0.186, "static_dielectric_constant": 26.961, "refractive_index": 3.26, "tauc_gap_ev": 1.427, "bulk_modulus_gpa": 14.766, "shear_modulus_gpa": 6.91, "electronic_dielectric_constant": 9.955, "hse06_gap_between_levels_at_gamma_ev": 1.519, "failures": [], "structure_from_the_learned_potential": {"cubic_cell_side_angstrom": 14.561, "positions_angstrom": {"Sb": [[2.273, 5.828, 6.387], [11.098, 6.233, 13.441], [0.682, 9.347, 4.261], [2.647, 6.087, 12.478], [1.284, 2.311, 5.076], [3.136, 2.533, 13.907], [3.101, 12.838, 14.229], [2.822, 4.487, 2.712], [6.581, 14.019, 0.714], [4.769, 1.181, 3.757], [0.942, 13.008, 5.137], [13.721, 13.606, 1.723], [8.498, 3.389, 9.989], [7.612, 5.009, 5.606], [10.067, 0.023, 0.361], [0.008, 10.526, 12.022], [12.202, 4.777, 9.822], [13.094, 14.177, 12.339], [13.481, 3.317, 13.43], [13.137, 1.145, 7.763], [7.866, 10.395, 3.5], [4.468, 1.931, 8.067], [2.574, 9.191, 0.691], [10.862, 9.026, 5.459], [1.201, 3.679, 9.461], [5.24, 7.763, 3.95], [14.179, 10.532, 8.032], [9.728, 7.829, 1.943], [9.706, 13.541, 8.116], [3.487, 9.983, 7.004], [5.468, 8.99, 12.465], [6.354, 4.656, 13.315], [10.475, 3.586, 1.219], [7.948, 11.604, 12.919], [13.37, 9.725, 1.349], [6.848, 7.311, 9.576], [9.457, 9.889, 10.07], [12.647, 7.411, 8.705], [9.735, 1.566, 4.944], [6.311, 13.496, 6.104], [4.491, 12.905, 10.181], [11.859, 5.302, 5.518]], "Se": [[9.806, 5.538, 10.596], [3.695, 3.888, 5.31], [0.139, 0.384, 14.282], [12.241, 13.41, 8.576], [13.547, 5.554, 11.932], [10.478, 10.394, 3.138], [4.68, 7.481, 6.52], [9.599, 13.545, 5.494], [2.613, 10.604, 12.829], [4.033, 14.32, 12.327], [8.331, 8.342, 5.151], [4.369, 7.027, 14.129], [13.606, 0.461, 5.226], [5.947, 11.098, 6.891], [3.109, 5.305, 8.761], [4.015, 3.903, 11.762], [10.922, 2.782, 13.306], [2.761, 7.132, 3.159], [11.741, 8.753, 10.733], [1.435, 12.424, 7.636], [5.279, 11.59, 0.33], [12.433, 11.907, 0.179], [0.847, 8.538, 6.779], [6.055, 0.229, 9.296], [7.385, 2.366, 5.899], [10.124, 11.949, 11.456], [7.643, 7.511, 12.066], [13.621, 1.824, 11.102], [9.659, 10.975, 7.728], [12.454, 7.413, 4.073], [7.438, 8.927, 1.363], [6.457, 11.215, 10.666], [0.117, 4.025, 7.076], [3.006, 10.614, 4.54], [8.385, 1.63, 1.489], [3.843, 0.19, 6.139], [0.976, 9.31, 9.971], [11.007, 8.759, 14.376], [13.549, 11.306, 4.922], [6.452, 4.754, 9.144], [2.448, 1.15, 2.654], [0.321, 12.867, 10.988], [10.475, 6.676, 7.292], [7.583, 2.657, 12.286], [5.572, 13.252, 3.565], [10.848, 2.322, 7.27], [9.739, 4.794, 4.091], [0.321, 4.135, 3.482], [1.124, 11.141, 1.806], [4.388, 7.883, 10.364], [2.221, 1.3, 9.173], [12.572, 5.409, 0.875], [1.647, 4.658, 14.54], [5.316, 3.061, 0.621], [0.375, 8.023, 14.526], [7.634, 14.126, 12.823], [8.791, 5.518, 0.412], [11.711, 0.587, 2.325], [8.642, 12.554, 1.36], [6.282, 5.442, 3.385]]}}, "structure_relaxed_by_dft": {"cubic_cell_side_angstrom": 14.685, "positions_angstrom": {"Sb": [[2.261, 5.964, 6.267], [10.954, 6.229, 13.577], [0.561, 9.492, 4.448], [2.337, 6.446, 12.683], [1.348, 2.246, 5.129], [3.072, 2.619, 13.943], [3.31, 13.223, 0.267], [2.556, 4.671, 2.642], [6.891, 13.953, 0.641], [4.393, 0.505, 2.425], [1.222, 13.09, 5.457], [13.802, 13.575, 1.769], [8.429, 3.388, 10.128], [7.787, 5.062, 5.687], [10.283, 0.017, 0.497], [0.343, 10.706, 12.307], [12.094, 4.46, 10.126], [13.424, 14.382, 12.434], [13.521, 3.424, 13.814], [13.219, 1.313, 7.908], [7.415, 10.072, 4.123], [4.464, 1.805, 8.24], [2.503, 9.076, 0.795], [11.43, 9.131, 5.346], [1.345, 3.943, 9.541], [5.316, 8.055, 3.804], [14.452, 10.731, 8.393], [9.707, 7.9, 1.961], [9.83, 13.624, 8.114], [3.531, 10.056, 7.112], [5.365, 9.183, 12.536], [6.052, 4.654, 12.915], [10.429, 3.678, 1.28], [8.154, 11.561, 12.869], [12.94, 9.788, 1.194], [6.874, 7.413, 9.668], [9.778, 9.68, 9.763], [13.161, 6.844, 8.857], [9.857, 1.689, 4.969], [6.135, 13.688, 5.954], [4.329, 13.085, 10.812], [12.224, 5.239, 5.426]], "Se": [[9.787, 5.576, 10.535], [3.664, 4.105, 5.069], [0.22, 0.248, 14.53], [12.349, 13.689, 8.76], [13.506, 5.467, 12.088], [11.082, 10.435, 3.006], [4.656, 7.625, 6.351], [9.833, 13.811, 5.518], [2.814, 10.8, 13.142], [4.307, 14.587, 12.939], [8.927, 8.272, 5.235], [4.35, 7.108, 14.146], [13.872, 0.508, 5.492], [5.905, 11.282, 6.98], [3.275, 5.388, 8.584], [3.881, 3.682, 11.709], [10.934, 2.945, 13.459], [2.048, 7.155, 2.996], [12.211, 8.85, 10.296], [1.744, 12.452, 7.935], [5.454, 11.712, 0.402], [12.43, 12.079, 0.036], [0.678, 8.666, 7.024], [5.891, 0.178, 9.673], [7.421, 2.445, 5.699], [10.249, 11.709, 11.289], [7.705, 7.883, 12.068], [14.18, 1.992, 11.537], [9.83, 11.082, 7.546], [12.761, 7.337, 3.95], [7.477, 9.138, 1.594], [6.396, 11.387, 10.839], [0.058, 4.249, 7.262], [2.92, 10.74, 4.646], [8.553, 1.681, 1.552], [3.848, 0.175, 6.29], [1.222, 9.498, 10.208], [10.621, 8.835, 14.319], [13.788, 11.585, 5.241], [6.313, 4.823, 9.624], [1.844, 0.753, 2.921], [0.518, 13.054, 11.098], [11.088, 6.737, 7.268], [7.686, 2.693, 12.487], [5.387, 13.015, 3.556], [10.974, 2.509, 7.28], [9.917, 4.904, 4.167], [0.159, 3.928, 3.502], [0.799, 10.889, 1.868], [4.427, 8.071, 10.35], [2.086, 1.448, 9.157], [12.547, 5.649, 0.857], [1.496, 4.706, 14.453], [5.25, 3.403, 0.438], [0.606, 7.995, 14.079], [8.022, 14.107, 12.9], [8.772, 5.622, 0.453], [11.971, 0.651, 2.404], [8.944, 12.672, 1.537], [6.568, 5.779, 3.496]]}}, "run_times": ["melt and quench on a learned NEP in LAMMPS, and an anneal on PET-MAD-S 1.6, 6 runs (98 to 102 atoms): 839 to 1,061 s each on 4 vCPUs (AMD EPYC).", "r²SCAN+rVV10 relaxation in VASP, 5 runs (98 to 102 atoms): 662 to 2,339 s each on 16 vCPUs (AMD EPYC).", "r²SCAN response to a field in VASP, 3 runs (98 to 102 atoms): 896 to 1,610 s each on 16 vCPUs (AMD EPYC, Intel Xeon).", "r²SCAN+rVV10 force constants in VASP, 3 runs (98 to 102 atoms): 415 to 604 s each on 16 vCPUs (AMD EPYC).", "r²SCAN+rVV10 elastic constants in VASP, 4 runs (98 to 102 atoms): 655 to 1,092 s each on 16 vCPUs (AMD EPYC, Intel Xeon).", "HSE06 levels in VASP, 3 runs (98 to 102 atoms): 147 to 196 s each on 16 vCPUs (AMD EPYC, Intel Xeon).", "r²SCAN optical spectrum in VASP, 3 runs (98 to 102 atoms): 347 to 614 s each on 16 vCPUs (AMD EPYC, Intel Xeon).", "r²SCAN+rVV10 elastic constants in VASP, with no result: 1,544 s on 16 vCPUs (AMD EPYC)."]}